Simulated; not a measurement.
{"formula": "Tc2As3", "space_group": "P-1", "property": "electric field gradients and quadrupole couplings", "method": {"name": "r²SCAN", "program": "our DFT code", "known_error": "In our tests on 74 crystals, 83 quadrupole couplings of various elements lay typically 10% from the measured ones, and within 25% four times in five, though small ones can be far off."}, "notes": ["The gradients are for atoms at rest. Vzz is the tensor's principal value of largest size. A coupling is the size of eQVzz/h, for the isotope's tabulated quadrupole moment Q (Stone, IAEA, INDC(NDS)-0833, 2021). A site's number counts its element's sites in the structure's order."], "structure": {"cell": {"a": 6.653, "b": 6.635, "c": 8.006, "alpha": 95.53, "beta": 101.72, "gamma": 104.57}, "sites": [["Tc", "2i", 0.0302, 0.3634, 0.3649], ["Tc", "2i", 0.1314, 0.0726, 0.8662], ["Tc", "2i", 0.4145, 0.9246, 0.1426], ["Tc", "2i", 0.4102, 0.6254, 0.6251], ["As", "2i", 0.0453, 0.7069, 0.9641], ["As", "2i", 0.128, 0.3468, 0.6789], ["As", "2i", 0.2369, 0.0924, 0.3486], ["As", "2i", 0.2645, 0.935, 0.6156], ["As", "2i", 0.3589, 0.6264, 0.315], ["As", "2i", 0.4668, 0.3085, 0.0486]], "relaxed_in": "r²SCAN", "starting_structure": "a measured one from the Crystallography Open Database"}, "values": {"sites": {"Tc1": {"Vzz_1e21_V_per_m2": -9.96, "asymmetry": 0.54, "isotope": "99Tc", "quadrupole_coupling_size_MHz": 31.1, "highest_NQR_line_MHz": 5.05}, "Tc2": {"Vzz_1e21_V_per_m2": 7.58, "asymmetry": 0.2, "isotope": "99Tc", "quadrupole_coupling_size_MHz": 23.6, "highest_NQR_line_MHz": 3.93}, "Tc3": {"Vzz_1e21_V_per_m2": -6.91, "asymmetry": 0.78, "isotope": "99Tc", "quadrupole_coupling_size_MHz": 21.5, "highest_NQR_line_MHz": 3.4}, "Tc4": {"Vzz_1e21_V_per_m2": -11.7, "asymmetry": 0.36, "isotope": "99Tc", "quadrupole_coupling_size_MHz": 36.6, "highest_NQR_line_MHz": 6.03}, "As1": {"Vzz_1e21_V_per_m2": -6.44, "asymmetry": 0.3, "Vzz_axis": "at 31° to its shortest bond (to Tc)", "isotope": "75As", "quadrupole_coupling_size_MHz": 48.4, "highest_NQR_line_MHz": 24.6}, "As2": {"Vzz_1e21_V_per_m2": -12.7, "asymmetry": 0.45, "Vzz_axis": "towards a neighbouring Tc", "isotope": "75As", "quadrupole_coupling_size_MHz": 95.1, "highest_NQR_line_MHz": 49.2}, "As3": {"Vzz_1e21_V_per_m2": 14.9, "asymmetry": 0.61, "Vzz_axis": "towards a neighbouring As", "isotope": "75As", "quadrupole_coupling_size_MHz": 112, "highest_NQR_line_MHz": 59.2}, "As4": {"Vzz_1e21_V_per_m2": -5.08, "asymmetry": 0.35, "Vzz_axis": "at 26° to its shortest bond (to Tc)", "isotope": "75As", "quadrupole_coupling_size_MHz": 38.2, "highest_NQR_line_MHz": 19.5}, "As5": {"Vzz_1e21_V_per_m2": -10.8, "asymmetry": 0.48, "Vzz_axis": "at 35° to its shortest bond (to Tc)", "isotope": "75As", "quadrupole_coupling_size_MHz": 81.3, "highest_NQR_line_MHz": 42.2}, "As6": {"Vzz_1e21_V_per_m2": -10.0, "asymmetry": 0.54, "Vzz_axis": "at 44° to its shortest bond (to Tc)", "isotope": "75As", "quadrupole_coupling_size_MHz": 75.2, "highest_NQR_line_MHz": 39.4}}}, "ground_state": {"method": "r²SCAN", "program": "our DFT code", "energy_above_hull_meV_per_atom": 0, "magnetic_order": "none"}, "notes_on_the_results": {"notes": ["By Löwdin's projections, As2's p orbital along the axis of Vzz holds 1.22 electrons, and the two across it 1.09 each on average; As3's p orbital along the axis of Vzz holds 1.00 electrons, and the two across it 1.23 each on average; As5's p orbital along the axis of Vzz holds 1.22 electrons, and the two across it 1.11 each on average. These counts move charge from anions to cations, so they compare only between sites with like neighbours, and to about 0.03 electron. In our tests such counts followed large changes of a gradient, but not always those of about 10%.", "At Tc1, Tc2, Tc3 and Tc4, a coarser mesh of k-points may change the gradient by up to a quarter, or by 0.04 × 10²¹ V/m² where it is small.", "The remaining notes are on the crystal's structure and ground state.", "An estimate puts this formula's other structure higher. It rests on a stored DFT result in VASP's r²SCAN, shifted by a fit to the scale of our DFT code's r²SCAN. Only the shift depends on a structure that a learned potential relaxed."]}, "run_times": {"this_property": ["Our DFT code, r²SCAN single point with electric field gradients, 2 runs (20 atoms): 67 s (288 k-points) and 1.9 min (624 k-points) on 16 vCPUs (AMD EPYC).", "Our DFT code, r²SCAN single point (20 atoms, 288 k-points): 99 s on 16 vCPUs (AMD EPYC).", "Together these used 74 vCPU-minutes."]}}